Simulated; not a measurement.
{"formula": "Li4RuH6", "space_group": "R-3c", "property": "Bader charges", "method": {"name": "r²SCAN, with Bader's analysis of the density", "program": "our DFT code", "known_error": "In our tests on over 100 crystals, our DFT code's and VASP's mean charges of an element differed by 0.01 e in the median, and by about 0.3 e at most, in perchlorates, where our DFT code's match a calculation with all the electrons."}, "notes": ["A Bader charge is not an oxidation state: in a salt it's usually smaller, and in an alloy it also counts how the atoms share the space.", "Our own script averages the atoms' charges, and gives any maximum of the density on a bond between two like atoms of a non-metal or metalloid to those atoms.", "The remaining notes are on the crystal's structure and ground state.", "The gap in r²SCAN is typically 20 to 30% too narrow, by our tests."], "values": {"mean_charges_e": {"Li": 0.88, "Ru": -0.15, "H": -0.56}, "mean_basin_volumes_Å3": {"Li": 3.6, "Ru": 18.6, "H": 10.1}}, "structure": {"cell": {"a": 8.108, "c": 9.894}, "sites": [["Li", "6a", 0, 0, 0.25], ["Li", "18e", 0.3851, 0, 0.25], ["Ru", "6b", 0, 0, 0], ["H", "36f", 0.0414, 0.1886, 0.3999]], "relaxed_in": "r²SCAN", "starting_structure": "a calculated one from the Materials Project"}, "ground_state": {"method": "r²SCAN", "program": "our DFT code", "energy_above_hull_meV_per_atom": 0, "magnetic_order": "none"}, "run_times": {"this_property": ["Our DFT code, r²SCAN single point with Bader charges (22 atoms, 256 k-points): 15 s on 4 vCPUs (AMD EPYC)."]}}